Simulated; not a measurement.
{"formula": "La12Rh2Ir5", "space_group": "C2/m", "property": "Mössbauer parameters", "of": {"nucleus": "193Ir"}, "method": {"name": "r²SCAN", "program": "dft", "known_error": "These runs use's own PAW data, which differ from the ground state's."}, "notes": ["Spin–orbit coupling is left out, which can move the gradients at and beside Ir. In our tests it moved some heavy elements' by next to nothing, and Bi's in Bi₂Se₃ by over half."], "structure": {"cell": {"a": 15.443, "b": 7.838, "c": 10.077, "beta": 107.48}, "sites": [["La", "4i", 0.0751, 0, 0.8256], ["La", "4i", 0.4771, 0, 0.1782], ["La", "8j", 0.1337, 0.2476, 0.5183], ["La", "8j", 0.1862, 0.2577, 0.1428], ["Rh", "4g", 0, 0.2101, 0], ["Ir", "2c", 0, 0, 0.5], ["Ir", "4i", 0.2795, 0, 0.0511], ["Ir", "4i", 0.3002, 0, 0.6262]], "relaxed_in": "r²SCAN", "starting_structure": "a calculated one from the Alexandria database"}, "values": {"sites": {"Ir1": {"isomer_shift_mm_per_s": 3.64, "quadrupole_splitting_mm_per_s": -5.37, "Vzz_1e21_V_per_m2": -34.5, "asymmetry": 0.24, "Vzz_axis": "at 86° to its shortest bond (to La)"}, "Ir2": {"isomer_shift_mm_per_s": 3.2, "quadrupole_splitting_mm_per_s": -3.3, "Vzz_1e21_V_per_m2": -20.9, "asymmetry": 0.38, "Vzz_axis": "at 82° to its shortest bond (to La)"}, "Ir3": {"isomer_shift_mm_per_s": 3.06, "quadrupole_splitting_mm_per_s": -3.31, "Vzz_1e21_V_per_m2": -21.4, "asymmetry": 0.12, "Vzz_axis": "at 79° to its shortest bond (to La)"}}, "mean_isomer_shift_mm_per_s": 3.23}, "ground_state": {"method": "r²SCAN", "program": "dft", "energy_above_hull_meV_per_atom": 67, "magnetic_order": "none"}, "notes_on_the_results": {"notes": ["The parameters are for atoms at rest. Velocities are for the γ ray of 73 keV. The splitting has the sign of eQVzz, for the ground level's tabulated quadrupole moment Q of +751 mb (Stone, IAEA, INDC(NDS)-0833, 2021). A site's number counts its element's sites in the structure's order.", "By Löwdin's projections in the DFT code, Ir1's d orbitals hold 8.06 electrons, and dxy + dx²−y² − (dxz + dyz)/2 − dz² is −0.05, with z along the axis of Vzz; Ir2's d orbitals hold 8.13 electrons, and dxy + dx²−y² − (dxz + dyz)/2 − dz² is −0.01, with z along the axis of Vzz; Ir3's d orbitals hold 8.12 electrons, and dxy + dx²−y² − (dxz + dyz)/2 − dz² is −0.05, with z along the axis of Vzz. These counts move charge from anions to cations, so they compare only between sites with like neighbours, and to about 0.03 electron. A positive imbalance makes Vzz more positive, but uneven p orbitals, which aren't counted, often outweigh it.", "The isomer shift is against Ir metal, from the density at the nucleus by a straight line that is fitted to the measured shifts of 7 sites. So few sites make the known error itself unsure, and five of them are complex ions, which we calculated in salts of our own choice."]}, "run_times": {"this_property": ["r²SCAN single point with electric field gradients (19 atoms, 384 k-points): 78 s on 16 vCPUs (Intel Xeon).", "r²SCAN single point with electric field gradients on a coarser k-mesh as a check (19 atoms, 192 k-points): 5.0 min on 4 vCPUs (Intel Xeon).", "r²SCAN single point (19 atoms, 192 k-points): 72 s on 16 vCPUs (Intel Xeon).", "Together these used 60 vCPU-minutes."]}}